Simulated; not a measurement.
{"material": "amorphous Si₅₉Al₂₄Ba₁₇ oxide", "nominal_atomic_percent": {"Al": 8.86, "Ba": 6.27, "O": 63.1, "Si": 21.77}, "how_its_cells_were_made": "The learned potential PET-MAD-S 1.6 cooled 6 melts of about 100 atoms (starting temperature 4200 to 4400 K) at 93 to 97 K/ps, with its pressure corrected to DFT's, to 45% of their starting temperature, and then to 300 K in a few ps. VASP, in r²SCAN+rVV10 without spin, then relaxed each glass's atoms and volume at 0 K. Springs kept the hot anions from pairing. So fast a quench leaves more disorder than a real glass has, and the composition may really crystallise or unmix.", "cells": 6, "density": {"method": "The volume that VASP's r²SCAN+rVV10 gave after the learned potential's quench.", "known_error": "It was 4% from the measured density (root mean square) in 45 oxide glasses and dense films.", "g_per_cm3": 3.08}, "thermal_conductivity": {"method": "Calculated by the harmonic theory of Allen and Feldman, in r²SCAN+rVV10 without spin, by our plane-wave PAW DFT code. That relaxed each cell's atoms again at its volume, to 0.003 eV/Å, and found its force constants by perturbation theory, at 500 eV and Γ. They were interpolated to 4×4×4 wavevectors, with the long-ranged forces of the Born charges. A mode's diffusivity sums its couplings to the others by the heat flux, and we gave that sum's delta function a Gaussian's standard deviation of 1.4 meV, which is four spacings of the lower half of the modes. The modes have Bose–Einstein statistics, and the structure is frozen at every temperature. Anharmonicity, the long free paths of sound waves, any electrons' heat and a film's interfaces are left out.", "known_error": "It usually reads low, and it failed its check on films. For about 55 bulk oxide glasses at room temperature, it gave a median 0.8 of the measured value, and 0.65 to 1.1 for eight in ten. About a quarter of those were measured as diffusivities, which we multiplied by our own heat capacities. For 19 oxide and nitride films the median was 0.8 too, but that range was 0.5 to 1.6, and it predicted the changes between one laboratory's films no better than assuming none. In–Zn and In–Ga–Zn oxides read 0.45 to 0.75, and no oxide of Hf or Zr could be checked. Other temperatures are nearly unchecked, and the cold values can be much lower still, as Si₃N₄'s was at 100 K.", "numerical_tests": "In tests on three to fourteen oxide cells each, other k-points, a higher cutoff or HSE06 moved the value at 300 K by under 2%. Twice the atoms moved Al₂O₃'s by 2%, and SiO₂'s by −1 ± 8%. VASP's force constants, with our own sum, agreed within 3% in two cells.", "cautions": ["Some of these results are doubtful; see the notes after them."], "at_300_k_w_per_m_k": 0.752, "its_standard_error_over_the_cells": 0.02, "by_cell_at_300_k_w_per_m_k": {"1": 0.726, "2": 0.774, "3": 0.714, "4": 0.688, "5": 0.818, "6": 0.791}, "thermal_diffusivity_at_300_k_mm2_per_s": 0.418, "by_temperature_w_per_m_k": {"100 K": 0.381, "150 K": 0.524, "200 K": 0.625, "250 K": 0.697, "300 K": 0.752, "400 K": 0.826, "500 K": 0.872, "600 K": 0.902}, "notes_on_the_results": {"cautions": ["In cell 1, some interpolated modes away from Γ are imaginary, and are left out."]}}, "minimum_thermal_conductivity": {"method": "Cahill and Pohl's formula, for comparison, with the speeds of sound from Voigt's averages of VASP's r²SCAN+rVV10 elastic constants. For those a learned potential proposed how the ions follow a strain.", "known_error": "For about 75 oxides and nitrides, the value at 300 K was a median 1.0 times the measured one, and 0.7 to 1.6 for eight in ten. Such cells' Young's moduli average about a fifth under the measured ones, so the speeds are probably a tenth low.", "longitudinal_and_transverse_speeds_km_per_s": [5.15, 2.99], "at_300_k_w_per_m_k": 0.93, "at_high_temperature_w_per_m_k": 1.0}, "thermodynamics": {"method": "Our harmonic sums over the same r²SCAN+rVV10 modes of our DFT code, at constant volume.", "known_error": "They weren't checked against measurements. They leave out anharmonicity, expansion, the glass transition and the configurational entropy.", "heat_capacity_j_per_g_k": {"100 K": 0.233, "150 K": 0.347, "200 K": 0.442, "250 K": 0.521, "300 K": 0.586, "400 K": 0.683, "500 K": 0.747, "600 K": 0.79}, "vibrational_entropy_at_300_k_j_per_k_and_mole_of_atoms": 16.6, "zero_point_energy_mev_per_atom": 93.7}, "vibrations": {"method": "Our sums over the same harmonic r²SCAN+rVV10 modes and Allen–Feldman diffusivities of our DFT code, with the cells pooled. A participation ratio is 1 where all atoms share a mode's energy equally.", "known_error": "They weren't checked against measurements. In four cells of various glasses, VASP's wavenumbers agreed within about 5 cm⁻¹ (root mean square). So small a cell describes the lowest band poorly, and overstates a localised mode's participation ratio.", "columns": ["per cent of the modes", "their mean diffusivity in mm²/s", "per cent of the conductivity at 300 K", "their mean participation ratio at Γ", "per cent of the infrared intensity at Γ, by the Born charges of every cell"], "by_wavenumber_per_cm": {"0 to 100": [9.2, 0.566, 19.4, 0.16, 1.0], "100 to 200": [13.3, 0.573, 27.4, 0.45, 1.7], "200 to 300": [12.0, 0.483, 19.5, 0.46, 2.1], "300 to 400": [12.5, 0.396, 14.9, 0.45, 5.3], "400 to 500": [11.3, 0.293, 8.7, 0.43, 9.6], "500 to 600": [6.1, 0.224, 3.0, 0.32, 4.4], "600 to 700": [6.2, 0.257, 2.8, 0.31, 6.1], "700 to 800": [6.7, 0.195, 1.9, 0.27, 7.0], "800 to 900": [3.7, 0.079, 0.3, 0.11, 7.6], "900 to 1000": [5.9, 0.125, 0.6, 0.13, 22.4], "1000 to 1100": [8.4, 0.21, 1.1, 0.19, 22.3], "1100 to 1200": [4.2, 0.222, 0.5, 0.13, 9.4], "1200 to 1300": [0.5, 0.132, 0.0, 0.04, 1.1]}}, "dielectric_response": {"method": "Perturbation theory in r²SCAN+rVV10 by our DFT code, on a shifted 2×2×2 mesh, with the ions' part from the harmonic modes at Γ. One soft mode can dominate that part in a cell, so these are medians over every cell.", "known_error": "These weren't themselves checked against measurements. In 356 oxide cells both constants were a median 2% above those of a method in VASP, whose static constant erred by about 25% against measured oxides. That one was 1.6 to 1.8 times too high for five of nine films with much La or Zr, and only 0.4 to 0.6 of the four highest measured constants, those of Nb₂O₅, SrTa₂O₆, LaLuO₃ and a bismuth borate.", "electronic_dielectric_constant": 2.46, "static_dielectric_constant": 7.36, "mean_born_charges_e": {"Al": 2.68, "Ba": 2.61, "O": -1.71, "Si": 3.11}}, "run_times": ["r²SCAN+rVV10 relaxation, perturbation theory with a field and Allen–Feldman sums in our DFT code, 6 runs (98 to 103 atoms): 322 to 502 s each on 16 vCPUs (AMD EPYC)."]}